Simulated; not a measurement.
{"formula": "Au6Zn12Ga", "space_group": "R-3", "property": "orbital make-up of the electronic states", "method": {"name": "r²SCAN, with Löwdin's projections of the states", "program": "our DFT code", "known_error": "In our tests on 61 crystals, our DFT code and VASP agreed within 0.05 eV on a centre and 1 point on a share nine times in ten, but another choice of orbitals often changes a share by 10 to 60% of itself, and typically moves a centre by 0.1 eV, or by 0.3 for an early metal's d and 0.7 for a metal's p."}, "notes": ["Our DFT code projects the states on free atoms' orbitals, made orthogonal by Löwdin's method, and our own script averages over energy, so counts and shares are approximate.", "A shell's centre is the mean energy of the middle 80% of its filled states, over all its element's atoms, and its marks are the means around their 10% and 90% points. Its count includes its share of the bonds, so a formally empty shell has one too.", "In our tests against measurement (in arXiv:1505.05245 and arXiv:2007.11150), r²SCAN put the d states of Zn and Cd 1.6 to 3.2 eV too high.", "Energies are from the Fermi level, and states are counted down to −12 eV, or −17 for Zn 3d, Ga 4s and Ga 4p. A shell may have gaps between its marks, so its centre is a mean and needn't be a level. Weight in a distant band can pull a mark far out, and the centre too.", "Densities of states are of both spins, and are converged to about 5%, except beside narrow peaks and in dips. Those at the Fermi level are averaged over about 0.1 eV, so beside a steep edge they take in its tail.", "These states are calculated without spin–orbit coupling, which would split Au 5d."], "caution": "Some of these results are doubtful; see the notes after them.", "values": {"filled_shells": {"Au 5d": {"electrons_per_atom": 9.7, "centre_eV": -5.37, "lower_mark_eV": -7.4, "upper_mark_eV": -4.0}, "Zn 3d": {"electrons_per_atom": 10.0, "centre_eV": -7.78, "lower_mark_eV": -8.3, "upper_mark_eV": -7.0}, "Ga 4s": {"electrons_per_atom": 1.5, "centre_eV": -6.73, "lower_mark_eV": -10.2, "upper_mark_eV": -1.5}, "Ga 4p": {"electrons_per_atom": 3.0, "centre_eV": -4.14, "lower_mark_eV": -8.3, "upper_mark_eV": -0.7}}, "states_at_the_fermi_level_per_eV_per_atom": 0.23, "mean_states_per_eV_per_atom_in_ranges_from_the_fermi_level": {"−1.5 to 0 eV": 0.27, "−0.3 to 0 eV": 0.24, "0 to 0.3 eV": 0.22, "0 to 1.5 eV": 0.22}, "shares_at_the_fermi_level_percent": {"Ga 4p": 7, "Au 5d": 7, "Ga 4s": 2, "Zn 3d": 1, "the rest": 82}, "states_at_the_fermi_level_per_eV_per_atom_of_its_element": {"Au 5d": 0.05, "Zn 3d": 0.005, "Ga 4s": 0.096, "Ga 4p": 0.33}}, "structure": {"cell": {"a": 9.237, "c": 12.34}, "sites": [["Au", "18f", 0.024, 0.4262, 0.7223], ["Zn", "18f", 0.0603, 0.8361, 0.4165], ["Zn", "18f", 0.075, 0.1836, 0.7882], ["Ga", "3a", 0, 0, 0]], "relaxed_in": "r²SCAN", "starting_structure": "a calculated one from the Alexandria database"}, "ground_state": {"method": "r²SCAN", "program": "our DFT code", "energy_above_hull_meV_per_atom": 47, "magnetic_order": "none"}, "notes_on_the_results": {"notes": ["Within 1.5 eV of the Fermi level the density of states, per eV and atom and averaged over about 0.1 eV, is highest (0.32) at −1.45 eV. Within 1.5 eV of the Fermi level it is lowest (0.19) at +0.55 eV.", "The rest of the states lies in shells that aren't named, such as most elements' outer s, or in no orbital, as between the atoms. At the Fermi level it is so large that the named shells are a poor description. Most metals' empty p shells aren't projected on, so their neighbours' counts and shares take in part of that weight."]}, "run_times": {"this_property": ["Our DFT code, r²SCAN single point with density of states (19 atoms, 6×6×6 k-mesh, 10×10×10 k-mesh for the density of states): 65 s on 16 vCPUs (Intel Xeon)."]}}